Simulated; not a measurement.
{"series": "HCOOH* → HCOO* + H* on Ru(0001)", "what_changes": "the layer that covers the face", "about": "These values are gathered from the members' own records, and the series may have further members that aren't given here. A pair of members is compared in the methods that have both. The methods disagree on it if two put it in opposite orders, each by more than any stated margin, and it's otherwise too close to tell if one is within that margin. Signs are counted likewise. A percentage is null where the mean size is within the margin. Agreement between methods doesn't show that they're right.", "quantities": [{"quantity": "the top above the free molecule, in eV", "methods_and_checks": ["Plane-wave PAW DFT. rev-vdW-DF2 made the structures and vibrations, from starts that learned potentials proposed, and r²SCAN+rVV10, optB88-vdW and RPBE are single points on those structures. optB88-vdW is close kin to rev-vdW-DF2, so their agreement shows little. RPBE has no dispersion, so it binds large fragments too weakly, to the slab and to each other. A star marks what is adsorbed. Energies are electronic, with no zero-point energy unless they say so. PET-MAD ran with D3 dispersion. A covered cell keeps its whole layer, and no barrier to getting through that is counted. Against 15 barriers of small molecules on Ru, Rh, Ir and NiAl, derived from measurements (three are those of functionals that match molecular beams, one of them RPBE), the mean absolute error was 0.41 eV (46% of the mean size) in rev-vdW-DF2, 0.50 (55%) in r²SCAN+rVV10, 0.35 (39%) in optB88-vdW and 0.16 (18%) in RPBE. On average rev-vdW-DF2 put the 7 from the gas 0.56 eV (77%) too low, the 5 splittings on the surface 0.29 eV (31%) too low and the 3 recombinations 0.28 eV (22%) too high. In rev-vdW-DF2, 29 differences between them of over 0.2 eV (0.87 on average) were 58% off, and 86% had the right sign. So rev-vdW-DF2 missed our pass mark (0.2 eV and 25%, with differences under 50% off and 85% right in sign). RPBE met it. Trends between faces are barely tested. No measured case had a halogen, a precursor or a large ligand, or was on Mo or a silicide. That check is of clean faces. Among spectators only two values were checked, water's binding among O on Ru and CO's barrier to burning among O on Rh (with 0.44 of a layer, against the measured 0.5), and the mean absolute error was 0.18 eV (20% of the mean size) in rev-vdW-DF2, 0.33 (37%) in r²SCAN+rVV10, 0.18 (21%) in optB88-vdW and 0.27 (30%) in RPBE. These are too few for a pass."], "members": [{"member": "none", "rev-vdW-DF2": -0.53, "r²SCAN+rVV10": -0.7, "optB88-vdW": -0.54, "RPBE": 0.2}, {"member": "cymene*, 1 in the cell, or 0.6 a nm² (cymene is p-cymene, C10H14)", "note": "Its own record lists doubts.", "rev-vdW-DF2": -0.55, "r²SCAN+rVV10": -0.71, "optB88-vdW": -0.58, "RPBE": 0.25}, {"member": "(Cp)*, 2 in the cell, or 1.3 a nm² (Cp is cyclopentadienyl, C5H5)", "note": "Its own record lists doubts.", "rev-vdW-DF2": -0.65, "r²SCAN+rVV10": -0.81, "optB88-vdW": -0.68, "RPBE": 0.17}, {"member": "(EtCp)*, 2 in the cell, or 1.3 a nm² (EtCp is ethylcyclopentadienyl, C7H9)", "note": "Its own record lists doubts.", "rev-vdW-DF2": -0.6, "r²SCAN+rVV10": -0.78, "optB88-vdW": -0.63, "RPBE": 0.37}, {"member": "PhEt*, 2 in the cell, or 1.3 a nm² (PhEt is ethylbenzene, C8H10)", "note": "Its own record lists doubts.", "rev-vdW-DF2": -0.53, "r²SCAN+rVV10": -0.68, "optB88-vdW": -0.57, "RPBE": 0.3}, {"member": "chd*, 2 in the cell, or 1.3 a nm² (chd is 1,3-cyclohexadiene, C6H8)", "note": "Its own record lists doubts.", "rev-vdW-DF2": -0.61, "r²SCAN+rVV10": -0.79, "optB88-vdW": -0.65, "RPBE": 0.23}, {"member": "cod*, 2 in the cell, or 1.3 a nm² (cod is 1,5-cyclooctadiene, C8H12)", "note": "Its own record lists doubts.", "rev-vdW-DF2": -0.57, "r²SCAN+rVV10": -0.69, "optB88-vdW": -0.55, "RPBE": 0.22}, {"member": "dmbd*, 2 in the cell, or 1.3 a nm² (dmbd is 2,3-dimethylbutadiene, C6H10)", "note": "Its own record lists doubts.", "rev-vdW-DF2": -0.61, "r²SCAN+rVV10": -0.76, "optB88-vdW": -0.64, "RPBE": 0.18}, {"member": "dmpd*, 2 in the cell, or 1.3 a nm² (dmpd is 2,4-dimethylpentadienyl, C7H11)", "note": "Its own record lists doubts.", "rev-vdW-DF2": -0.64, "r²SCAN+rVV10": -0.77, "optB88-vdW": -0.7, "RPBE": 0.16}, {"member": "hfac*, 2 in the cell, or 1.3 a nm² (hfac is hexafluoroacetylacetonate, C5HO2F6)", "note": "Its own record lists doubts.", "rev-vdW-DF2": -0.6, "r²SCAN+rVV10": -0.78, "optB88-vdW": -0.64, "RPBE": 0.25}, {"member": "(Cp)*, 3 in the cell, or 1.9 a nm² (Cp is cyclopentadienyl, C5H5)", "note": "Its own record lists doubts.", "rev-vdW-DF2": -0.62, "r²SCAN+rVV10": -0.79, "optB88-vdW": -0.66, "RPBE": 0.25}, {"member": "(EtCp)*, 3 in the cell, or 1.9 a nm² (EtCp is ethylcyclopentadienyl, C7H9)", "note": "Its own record lists doubts.", "rev-vdW-DF2": -0.61, "r²SCAN+rVV10": -0.77, "optB88-vdW": -0.69, "RPBE": 0.32}, {"member": "(MeCp)*, 3 in the cell, or 1.9 a nm² (MeCp is methylcyclopentadienyl, C6H7)", "note": "Its own record lists doubts.", "rev-vdW-DF2": -0.58, "r²SCAN+rVV10": -0.71, "optB88-vdW": -0.63, "RPBE": 0.16}, {"member": "chd*, 3 in the cell, or 1.9 a nm² (chd is 1,3-cyclohexadiene, C6H8)", "note": "Its own record lists doubts.", "rev-vdW-DF2": -0.63, "r²SCAN+rVV10": -0.71, "optB88-vdW": -0.7, "RPBE": 0.33}, {"member": "CH2CHCHCH2*, 2 in the cell, or 2.0 a nm²", "note": "Its own record lists doubts.", "rev-vdW-DF2": -0.73, "r²SCAN+rVV10": -0.87, "optB88-vdW": -0.84, "RPBE": 0.12}, {"member": "acac*, 4 in the cell, or 2.5 a nm² (acac is acetylacetonate, C5H7O2)", "note": "Its own record lists doubts.", "rev-vdW-DF2": -0.33, "r²SCAN+rVV10": -0.41, "optB88-vdW": -0.45, "RPBE": 0.44}, {"member": "CH2CHCH2*, 3 in the cell, or 2.9 a nm²", "note": "Its own record lists doubts.", "rev-vdW-DF2": -0.69, "r²SCAN+rVV10": -0.86, "optB88-vdW": -0.79, "RPBE": 0.18}, {"member": "PF3*, 3 in the cell, or 2.9 a nm²", "note": "Its own record lists doubts.", "rev-vdW-DF2": -0.6, "r²SCAN+rVV10": -0.78, "optB88-vdW": -0.64, "RPBE": 0.26}, {"member": "tmm*, 3 in the cell, or 2.9 a nm² (tmm is trimethylenemethane, C4H6)", "note": "Its own record lists doubts.", "rev-vdW-DF2": -0.08, "r²SCAN+rVV10": -0.3, "optB88-vdW": -0.04, "RPBE": 1.25}, {"member": "Me-amd*, 5 in the cell, or 3.1 a nm² (Me-amd is N,N'-dimethylacetamidinate, C4H9N2)", "note": "Its own record lists doubts.", "rev-vdW-DF2": -0.4, "r²SCAN+rVV10": -0.69, "optB88-vdW": -0.43, "RPBE": 1.08}, {"member": "C2H5*, 5 in the cell, or 4.9 a nm²", "note": "Its own record lists doubts. ", "rev-vdW-DF2": -0.4, "r²SCAN+rVV10": -0.63, "optB88-vdW": -0.46, "RPBE": 0.85}, {"member": "CH3*, 6 in the cell, or 5.9 a nm²", "note": "Its own record lists doubts.", "rev-vdW-DF2": -0.57, "r²SCAN+rVV10": -0.67, "optB88-vdW": -0.72, "RPBE": 0.25}, {"member": "CO*, 6 in the cell, or 5.9 a nm²", "note": "Its own record lists doubts.", "rev-vdW-DF2": -0.59, "r²SCAN+rVV10": -0.75, "optB88-vdW": -0.58, "RPBE": 0.51}, {"member": "Cl*, 6 in the cell, or 5.9 a nm²", "note": "Its own record lists doubts.", "rev-vdW-DF2": -0.46, "r²SCAN+rVV10": -0.59, "optB88-vdW": -0.52, "RPBE": 0.47}, {"member": "O*, 6 in the cell, or 5.9 a nm²", "note": "Its own record lists doubts.", "rev-vdW-DF2": -0.44, "r²SCAN+rVV10": -0.6, "optB88-vdW": -0.47, "RPBE": 0.38}, {"member": "CO*, 10 in the cell, or 9.8 a nm²", "note": "Its own record lists doubts.", "rev-vdW-DF2": -0.4, "r²SCAN+rVV10": -0.59, "optB88-vdW": -0.43, "RPBE": 0.96}, {"member": "O*, 10 in the cell, or 9.8 a nm²", "note": "Its own record lists doubts.", "rev-vdW-DF2": -0.21, "r²SCAN+rVV10": -0.38, "optB88-vdW": -0.22, "RPBE": 0.68}, {"member": "F*, 12 in the cell, or 11.8 a nm²", "rev-vdW-DF2": 0.37, "r²SCAN+rVV10": 0.24, "optB88-vdW": 0.4, "RPBE": 1.62}], "agreement": {"margin": 0.05, "all methods but RPBE": {"on_each_member's_sign": {"agree": 27, "disagree": 0, "too_close_to_tell": 1}, "on_each_pair's_order": {"agree": 239, "disagree": 11, "too_close_to_tell": 128}}, "all methods": {"on_each_member's_sign": {"agree": 1, "disagree": 27}, "on_each_pair's_order": {"agree": 203, "disagree": 47, "too_close_to_tell": 128}}, "r²SCAN+rVV10 against rev-vdW-DF2": {"on_each_member's_sign": {"agree": 28, "disagree": 0}, "on_each_pair's_order": {"agree": 250, "disagree": 1, "too_close_to_tell": 127}, "mean_difference": -0.16, "mean_absolute_difference_as_percent_of_the_mean_size": 30.6, "mean_absolute_difference_in_changes_between_members_as_percent_of_their_mean_size": 22.5}, "optB88-vdW against rev-vdW-DF2": {"on_each_member's_sign": {"agree": 27, "disagree": 0, "too_close_to_tell": 1}, "on_each_pair's_order": {"agree": 257, "disagree": 0, "too_close_to_tell": 121}, "mean_difference": -0.0425, "mean_absolute_difference_as_percent_of_the_mean_size": 9.5, "mean_absolute_difference_in_changes_between_members_as_percent_of_their_mean_size": 23.1}, "RPBE against rev-vdW-DF2": {"on_each_member's_sign": {"agree": 1, "disagree": 27}, "on_each_pair's_order": {"agree": 223, "disagree": 19, "too_close_to_tell": 136}, "mean_difference": 0.939, "mean_absolute_difference_as_percent_of_the_mean_size": 180.1, "mean_absolute_difference_in_changes_between_members_as_percent_of_their_mean_size": 101.5}}}]}